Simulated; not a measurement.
{"step": "Ni(iPr-amd)* → Ni(CH3CH(CH3)NC(CH3)NC(CH3)CH3)* + H*", "abbreviations": {"iPr-amd": "N,N'-diisopropylacetamidinate, C8H17N2"}, "face": "Ni₂Al₃(10-11)", "about": "Part of a network of reactions for the thermal atomic layer deposition of Ni2Al3 on itself. The slab was cut from the crystal at rev-vdW-DF2's lattice (a = 4.023, c = 4.895 Å), and is 8.5 Å thick, with its lowest 56% of atoms held and Al outermost. In rev-vdW-DF2 it had the lowest surface energy of 27 endings of 9 low-index faces that aren't polar, each in its smallest cell, at chemical potentials midway between those of the film's equilibria with its two neighbouring solids. In rev-vdW-DF2's tests of this slab with Cl, CO and an adatom, a finer k-mesh than the energies' moved an energy of adsorption by up to 0.01 eV (0.9%), a wider cell (where the site was the same) by 0.01 eV (0.9%), and more held layers by 0.04 eV (2.9%), where the percentages are of those energies' mean size.", "method": "Plane-wave PAW DFT in our DFT code. rev-vdW-DF2 made the structures and vibrations, from starts that learned potentials proposed, and r²SCAN+rVV10, optB88-vdW and RPBE are single points on those structures. optB88-vdW is close kin to rev-vdW-DF2, so their agreement shows little, and RPBE has no dispersion, so it binds large fragments too weakly. A star marks what is adsorbed. Each fragment is alone in its cell on a clean face, where a film that grows is crowded and rough. Energies are electronic, with no zero-point energy unless they say so. The slab is Al96Ni48, with its lowest 80 atoms held, in a cell of 1.93 nm² by 27.5 Å, with a dipole correction. Its k-mesh is 2×2 shifted for structures and 3×3 for energies, which are extrapolated from a Gaussian smearing of 0.2 eV. Each energy had a search for lower electronic states. rev-vdW-DF2's also tested for a magnet, and the other methods have spin only where it found one. Wavenumbers are with the slab held still, so by the reduced mass the stretch of a bond to one of its atoms is too low, by up to about half where that atom is much the lighter. Reactants and products are each at their lowest found, and apart, from runs that aren't among those timed here. Atoms count as bonded within 1.22 times the sum of their covalent radii plus 0.1 Å, and hollows of different stacking aren't told apart.", "search": "The learned potential PET-MAD began 18 scans and 40 guesses with the bonds half made, and refined the lowest, which it also tried at 24 other places. Another learned potential climbed from 32 copies of the lowest tops. DFT tried 3 of the lowest paths, and a lower one may exist. Moves between sites and conformers are taken to be faster than the step. One calculator jumped between all these structures, which is the likely cause of any warning on its trajectory's energy.", "known_errors": ["Against 15 barriers of small molecules on Ru, Rh, Ir and NiAl, derived from measurements (three are those of functionals that match molecular beams, one of them RPBE), the mean absolute error was 0.41 eV (46% of the mean size) in rev-vdW-DF2, 0.50 (55%) in r²SCAN+rVV10, 0.35 (39%) in optB88-vdW and 0.16 (18%) in RPBE. On average rev-vdW-DF2 put the 7 from the gas 0.56 eV (77%) too low, the 5 splittings on the surface 0.29 eV (31%) too low and the 3 recombinations 0.28 eV (22%) too high. In rev-vdW-DF2, 29 differences between them of over 0.2 eV (0.87 on average) were 58% off, and 86% had the right sign. So rev-vdW-DF2 missed our pass mark (0.2 eV and 25%, with differences under 50% off and 85% right in sign). RPBE met it. Trends between faces are barely tested. No measured case had a halogen, a precursor or a large ligand, or was on Mo or a silicide.", "In all 26 whole reactions that were checked against tabulated enthalpies (of metal halides, carbonyls and RuO₄), all four methods put the way from the gaseous precursor to the film too far uphill, by a mean 1.6 to 1.9 eV a molecule (47% to 57% of the mean size). Their spread doesn't show this error, and how it's shared among the steps is unknown.", "A random 162 steps were searched again on PET-MAD alone, about three times as hard and from another seed. In rev-vdW-DF2 its top was over 0.1 eV lower (about 14% of a typical barrier) in 24, and that much higher in 11. Only 10 of the lower ones were converged saddles that lead to the products, and those were at most 0.5 eV lower.", "As a test of the program alone, VASP made r²SCAN+rVV10 single points on the same structures for 1099 steps of smaller fragments without spin. Its barriers differed from our DFT code's by a mean 0.004 eV (0.6% of their mean size), and by at most 0.03."], "outcome": "The top is a saddle that was converged on DFT's forces, with a negative curvature along its mode. DFT relaxations from its two sides gave the structures before and after it. Those could stop at 0.05 eV/Å, so either may be a shelf and no true minimum.", "top_above_the_reactants_eV": {"rev-vdW-DF2": 1.61, "r²SCAN+rVV10": 1.71, "optB88-vdW": 1.63, "RPBE": 1.74, "range": "0.13 eV, 8% of their mean size (0.10 eV without RPBE)"}, "reaction_energy_eV": {"rev-vdW-DF2": -0.16, "r²SCAN+rVV10": -0.17, "optB88-vdW": -0.22, "RPBE": -0.29, "range": "0.13 eV, 62% of their mean size (0.06 eV without RPBE)", "signs": "agree"}, "rates": {"about": "By transition-state theory, at kT/h over the highest in free energy of the top and the two sides, with no tunnelling, diffusion or count of equivalent paths. Where two fragments meet, a constant is per site, and is to be multiplied by both coverages. The adsorbate's atoms vibrate harmonically on a rigid slab, with imaginary modes and those under 50 cm⁻¹ raised to that, which understates the entropy of what is loosely bound.", "°C": [200, 300, 400], "forward": {"rev-vdW-DF2_zero_point_change_to_the_top_eV": -0.2, "rev-vdW-DF2_prefactor_over_the_top_at_300_°C_per_s": "1.3e+12", "log10_rate_constant_per_s": {"rev-vdW-DF2": [-3.0, -0.3, 1.6], "r²SCAN+rVV10": [-4.1, -1.2, 0.8], "optB88-vdW": [-3.2, -0.5, 1.4], "RPBE": [-4.4, -1.5, 0.6], "range": [1.4, 1.2, 1.0], "range_without_RPBE": [1.1, 0.9, 0.8]}}, "backward": {"rev-vdW-DF2_zero_point_change_to_the_top_eV": -0.02, "rev-vdW-DF2_prefactor_over_the_top_at_300_°C_per_s": "1.5e+12", "log10_rate_constant_per_s": {"rev-vdW-DF2": [-6.4, -3.2, -0.9], "r²SCAN+rVV10": [-7.6, -4.1, -1.7], "optB88-vdW": [-7.3, -3.9, -1.5], "RPBE": [-9.3, -5.5, -2.9], "range": [2.9, 2.3, 2.0], "range_without_RPBE": [1.2, 0.9, 0.8]}}}, "in_rev-vdW-DF2": {"apart": {"Ni(iPr-amd)*": "Ni to 4 Al; N to 1 Al (×2)", "Ni(CH3CH(CH3)NC(CH3)NC(CH3)CH3)*": "Ni to 4 Al; C to 1 Al; N to 1 Al", "H*": "H to 1 Al"}, "along_the_path": {"before": {"eV_against_the_top_on_the_structures_mesh": -1.01, "parting_C8–H9_Å": 1.11, "bonded": "Ni to 4 Al and 1 Ni; N to 1 Al (×2)"}, "top": {"eV_against_the_top_on_the_structures_mesh": 0.0, "parting_C8–H9_Å": 1.97, "bonded": "Ni to 4 Al and 1 Ni; N to 1 Al (×2); H to 1 Al"}, "after": {"eV_against_the_top_on_the_structures_mesh": -0.03, "parting_C8–H9_Å": 2.37, "bonded": "Ni to 4 Al and 1 Ni; N to 1 Al (×2); H to 1 Al"}}, "at_the_top": {"bonds_to_the_slab_Å": {"Ni1–Al(s)": [2.3, 2.31, 2.48, 2.52], "Ni1–Ni(s)": [2.58], "N7–Al(s)": [1.97], "H9–Al(s)": [1.64], "N18–Al(s)": [2.0]}, "own_bonds_Å": {"Ni1–C6": 1.97, "C2–C6": 1.51, "C6–N7": 1.45, "N7–C8": 1.34, "C8–C10": 1.5, "C8–C14": 1.5, "Ni1–N18": 1.99, "C6–N18": 1.41, "N18–C19": 1.49, "C19–C21": 1.53, "C19–C25": 1.53}, "bader_charge_e": -2.86, "bader_charges_e": {"Ni1": -1.2, "C2": 0.03, "C6": 0.55, "N7": -1.32, "C8": 0.53, "C10": 0.02, "C14": 0.02, "N18": -1.26, "C19": 0.32, "C21": 0.01, "C25": 0.02}, "work_function_eV": {"clean": 3.88, "with_it": 3.33}, "d_band_centre_of_the_bonded_atoms_when_clean_eV": -2.23, "largest_move_of_a_slab_atom_Å": 0.46, "wavenumbers_cm-1": "178i 49 78 91 94 116 140 146 155 179 193 203 212 217 224 244 246 259 277 294 309 337 386 408 455 481 496 551 580 621 671 755 808 840 893 897 919 926 946 974 1000 1016 1044 1098 1114 1141 1173 1208 1241 1289 1337 1339 1346 1352 1362 1364 1370 1404 1411 1422 1423 1427 1432 1444 1448 1456 1461 1587 2829 2890 2909 2920 2923 2934 2961 2986 2994 3002 3003 3011 3016 3020 3038 3047", "structure_Å": "Ni1 0.00 0.00 1.31; C2 0.22 0.85 4.14; H3 0.12 -0.24 4.20; H4 -0.37 1.29 4.95; H5 1.28 1.09 4.31; C6 -0.15 1.34 2.75; N7 0.67 2.41 2.23; C8 0.92 3.47 3.00; H9 0.37 4.88 1.75; C10 0.01 3.86 4.13; H11 0.35 3.44 5.09; H12 -1.02 3.52 3.94; H13 0.01 4.95 4.23; C14 2.29 4.07 3.06; H15 2.26 5.16 3.22; H16 2.88 3.84 2.16; H17 2.83 3.62 3.91; N18 -1.41 1.09 2.18; C19 -2.56 0.55 2.96; H20 -3.33 0.37 2.18; C21 -2.38 -0.81 3.65; H22 -3.38 -1.26 3.81; H23 -1.81 -1.50 3.00; H24 -1.88 -0.75 4.62; C25 -3.14 1.61 3.90; H26 -3.31 2.55 3.35; H27 -4.10 1.27 4.30; H28 -2.47 1.81 4.75; Ni(s) -0.10 0.38 -1.24; Al(s) 1.76 -0.75 0.05; Al(s) -1.00 -1.55 -0.07; Al(s) 1.13 1.99 0.36; Al(s) -1.76 1.45 0.25; Al(s) 0.34 4.90 0.11"}}, "notes": ["Whatever has over nine atoms other than H is in a wider cell than the rest. Each energy is taken against its own cell's clean slab."], "run_times": ["a search for a fragment's poses with the learned potential PET-MAD (172 atoms): 1,647 s on 16 vCPUs (Intel Xeon).", "a search for a step's saddles with the learned potential PET-MAD (172 atoms): 2,085 s on 16 vCPUs (AMD EPYC).", "rev-vdW-DF2 search for a saddle and its ends in our DFT code, with the learned potential PET-MAD choosing the steps (172 atoms): 4,271 s on 16 vCPUs (Intel Xeon).", "rev-vdW-DF2 relaxation of a slab in our DFT code (144 atoms): 128 s on 16 vCPUs (Intel Xeon).", "rev-vdW-DF2 single point on a slab in our DFT code, with a search for lower electronic states, 2 runs (144 atoms): 99 to 707 s each on 16 vCPUs (AMD EPYC, Intel Xeon).", "r²SCAN+rVV10 single point on a slab in our DFT code, with a search for lower electronic states, 2 runs (144 to 172 atoms): 380 to 576 s each on 16 vCPUs (Intel Xeon).", "optB88-vdW single point on a slab in our DFT code, with a search for lower electronic states, 2 runs (144 to 172 atoms): 102 to 166 s each on 16 vCPUs (AMD EPYC).", "RPBE single point on a slab in our DFT code, with a search for lower electronic states, 2 runs (144 to 172 atoms): 76 to 204 s each on 16 vCPUs (AMD EPYC, Intel Xeon).", "searches for saddles and their ends with a learned potential, and not DFT (172 atoms): 41 s on one shared H100.", "a run of our DFT code that needed more memory (172 atoms): 331 s on 16 vCPUs (AMD EPYC).", "rev-vdW-DF2 single point on a slab in our DFT code, with a search for lower electronic states (172 atoms): 528 s on 32 vCPUs (AMD EPYC).", "rev-vdW-DF2 force constants of an adsorbate by finite differences in our DFT code, 5 runs (172 atoms): 1,230 to 4,159 s each on 16 vCPUs (AMD EPYC, Intel Xeon)."]}